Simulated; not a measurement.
{"formula": "SrF2", "space_group": "Fm-3m", "property": "the electronic and static permittivities, Born charges and optical vibrations at Γ", "method": {"name": "the dielectric response, starting from the crystal as relaxed in HSE06+D3", "program": "our DFT code", "run_in": "HSE06+D3", "as_run": ["Our DFT code calculated the response to a field and the vibrations at Γ by perturbation theory in HSE06+D3, for the relaxed crystal."], "by_quantity": ["birefringence: HSE06+D3, of the electrons alone, at long wavelengths; in size", "refractive index: HSE06+D3, of the electrons alone, at long wavelengths"], "in_general": "Perturbation theory gives the electronic permittivity and, except in most magnets, the Born charges. Where it can't take the ground state's functional, another stands in. Harmonic vibrations give the ions' part. Against measurements, r²SCAN's electronic permittivity was typically 5% off (HSE06's 2%), at worst 31% high or 66% low, and the top frequency 3%. Across 120 crystals, r²SCAN's static permittivity was typically 4% off below 20, and 21% above. Our DFT code gives the electrons' response and force constants. A repeat uses VASP. Our own scripts take slopes where runs give only forces or Berry phases, impose symmetry and sum rules, find the modes, and apply Gonze and Lee's formulas."}, "notes": ["Our DFT code calculated the response to a field and the vibrations at Γ by perturbation theory in HSE06+D3, for the relaxed crystal."], "values": {"electronic_permittivity": 2.11, "static_permittivity": 6.7, "refractive_index": 1.453, "birefringence": 0, "lowest_optical_vibration_at_Γ_in_cm⁻¹": 222, "highest_vibration_at_Γ_without_the_longitudinal_shift_in_cm⁻¹": 293, "highest_vibration_at_Γ_with_the_longitudinal_shift_in_cm⁻¹": 394}, "structure": {"cell": {"a": 5.756}, "sites": [["Sr", "4a", 0, 0, 0], ["F", "8c", 0.25, 0.25, 0.25]], "relaxed_in": "HSE06+D3", "starting_structure": "a measured one from the Crystallography Open Database"}, "notes_on_the_results": {"notes": ["Electronic permittivity ε∞, with the ions held: 2.11. Well below the gap and above the vibrations, the mean gives a refractive index of 1.453.", "Born charges in e, as means over directions: Sr +2.40, F −1.20.", "Static permittivity, with the ions free and the cell held: 6.66. The ions' part comes from the vibration at 222 cm⁻¹, whose kinetic energy is 70% F and 30% Sr.", "Optical vibrations at Γ, without the longitudinal shift, in cm⁻¹: 222* (×3), 293 (×3). Those marked * are infrared-active. The lowest one's kinetic energy is 70% F and 30% Sr, and the highest one's 100% F. With the field that a long polar wave brings, the highest frequency in any direction is 394 cm⁻¹, and that vibration's kinetic energy is 70% F and 30% Sr."]}, "run_times": {"this_calculation": ["Our DFT code, HSE06+D3 DFPT Γ-point phonons with their ground state (3 atoms, 6×6×6 k-mesh): 16 s on 16 vCPUs (Intel Xeon).", "Our DFT code, HSE06 single point (3 atoms, 4×4×4 k-mesh): 2 s on 16 vCPUs (Intel Xeon).", "Our DFT code, HSE06 DFPT permittivity and Born charges with their ground state (3 atoms, 4×4×4 k-mesh): 14 s on 16 vCPUs (Intel Xeon).", "Together these used 8.5 vCPU-minutes."]}}